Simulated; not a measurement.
{"formula": "GeO2", "space_group": "Pbcn", "property": "point defect", "of": {"defect": "Cl on O's site"}, "method": {"name": "r²SCAN supercell at one k-point, searched from several starting structures in PBEsol, relaxed in VASP, given its energies by single points in our DFT code, corrected for its size, and set against HSE06's band edges", "program": "VASP 6.6.1 for the supercells' structures, with our DFT code for their energies, our DFT code for the band edges and the permittivity, and pydefect 0.10.1 for the correction", "known_error": "Twenty donors' levels were 0.15 eV from measured ones on average, but the seven deeper than 0.1 eV were 0.4 off and the worst 1.4; formation energies were 0.5 eV off for Schottky and Frenkel pairs, nearly all in halides, and a like calculation of neutral oxygen vacancies was 0.8 eV off. All those tests but the oxygen vacancies' had VASP's energies for the supercells, and not our DFT code's. The cells weren't relaxed again in our DFT code, which would usually change the energies only slightly."}, "notes": ["Charges from +1 to −1 were calculated, in a supercell of 96 atoms whose images lie 10.1 Å apart. There, at one mean-value k-point, away from Γ, VASP relaxed eight defect structures with PBEsol, and then, with r²SCAN, the best at each charge that the defect held. A relaxation stops, often at its first step in the second functional, once it is predicted to gain under 4 meV more in the first or 8 meV in the second, and that gain is counted. One that runs out of steps may have up to 50 meV left. The size correction (after Kumagai and Oba) uses a static permittivity of 12.0 to 13.7 by axis.", "Cl₂ and O₂ are taken as no richer than at 1000 K and 1 bar, and all else is at 0 K.", "The remaining notes are on the crystal's structure and ground state.", "The gap in r²SCAN is typically 20 to 30% too narrow, by our tests."], "caution": "Some of these results are doubtful; see the notes after them.", "values": {"host_band_gap_eV": 3.98, "stable_charges": [1, 0], "further_charges_may_be_stable": true, "transition_levels": [{"charges": "+1/0", "above_valence_band_eV": 3.96, "below_conduction_band_eV": 0.02, "kind": "shallow donor"}], "formation_energy_with_fermi_level_at_valence_band_top_eV": {"+1": 0.64, "0": 4.59}, "formation_energy_with_fermi_level_in_mid_gap_eV": 2.62, "growth_for_these_energies": {"favours_the_defect": "most", "chemical_potentials_from_elements_at_0_K_eV": {"Cl": -1.37, "O": -2.67}, "in_equilibrium_with": ["elemental Ge", "solid GeCl₄ from the Materials Project"]}}, "structure": {"cell": {"a": 4.31, "b": 5.326, "c": 4.771}, "sites": [["Ge", "4c", 0, 0.1578, 0.25], ["O", "8d", 0.2319, 0.1133, 0.5794]], "relaxed_in": "r²SCAN", "starting_structure": "a calculated one from the Materials Project"}, "ground_state": {"method": "r²SCAN", "program": "our DFT code", "energy_above_hull_meV_per_atom": 36, "magnetic_order": "none"}, "notes_on_the_results": {"notes": ["Aligned by the mean electrostatic potential, HSE06's valence-band top lies 0.88 eV below r²SCAN's, and its conduction-band bottom 0.31 eV above r²SCAN's, whose gap is 2.79 eV with the supercell's settings. Unless it is said below, a deep level stays put while those edges move, so its depth changes by that edge's shift.", "The formation energies and levels are from single points in our DFT code with r²SCAN, at the same k-point, on the structures that VASP relaxed: the perfect cell's and the defect's at a charge of +1. The elements' energies are our DFT code's too, as the chemical potentials are. The structures, the spins, the orbitals that decide which states count and the band masses are VASP's. So are r²SCAN's own gap and band edges above.", "The level (+1/0) is shallow: no deeper state of its electron was found by a search that began in PBEsol, and a hydrogen-like model with a calculated band mass of 0.25 free-electron masses binds it by roughly 0.02 eV.", "At a charge of +1, it has 3 Ge at 2.16 to 2.23 Å and 2 O at 2.56 to 2.62 Å, where O had 3 Ge at 1.87 to 1.94 Å and 2 O at 2.46 to 2.71 Å.", "At a charge of −1 the extra electrons spread widely from each of the search's usual starting structures that settled in PBEsol, whose conduction band lies too low. So four distorted starting structures were relaxed again at a k-point where that band lies 1.22 eV higher. None gave a settled structure with those electrons localised in the gap. A DX centre isn't ruled out.", "Only the nearest neighbours are listed, so longer bonds may be left out. HSE06 often makes so wide a gap too narrow, by a few tenths of an eV or, in the widest, by over 2 eV, so levels may lie further from one edge or both than is given, and one just inside the true gap may be missed. The edges' error also passes into the formation energies of charged states, and of those with a shallow or localised carrier.", "The remaining notes are on the crystal's structure and ground state.", "The crystal lies 36 meV per atom above another structure of this formula, one from the Materials Project in space group P4_2/mnm."]}, "run_times": {"this_property": ["Our DFT code, r²SCAN single point, 3 runs: from 5 s (12 atoms, 96 k-points) to 19 s (96 atoms, 1 k-point) on 4 vCPUs, summing to 42 s.", "Our DFT code, HSE06 single point (12 atoms, 108 k-points): 21 s on 16 vCPUs (AMD EPYC).", "Our DFT code, r²SCAN single point with band energies (12 atoms, 216 k-points, bands at 4 k-points): 8 s on 4 vCPUs (AMD EPYC).", "Our DFT code, r²SCAN DFPT Γ-point phonons, permittivity and Born charges with their ground state (12 atoms, 150 k-points, further k-points of its own for the field's response): 25 s on 16 vCPUs (AMD EPYC).", "pydefect, finite-size charge corrections, 9 runs: 2 to 3 s each on 4 vCPUs, summing to 23 s.", "Its runs, timed or not, include those on the perfect crystal, and any on an element, but not those behind its hull of competing phases."]}}